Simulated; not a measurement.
{"formula": "La2CoAgN", "space_group": "P4/mmm", "property": "Bader charges", "method": {"name": "r²SCAN, with Bader's analysis of the density", "program": "our DFT code", "known_error": "In our tests on over 100 crystals, our DFT code's and VASP's mean charges of an element differed by 0.01 e in the median, and by about 0.3 e at most, in perchlorates, where our DFT code's match a calculation with all the electrons."}, "notes": ["A Bader charge is not an oxidation state: in a salt it's usually smaller, and in an alloy it also counts how the atoms share the space.", "Our own script averages the atoms' charges, and gives any maximum of the density on a bond between two like atoms of a non-metal or metalloid to those atoms.", "Electrons between the atoms, as in an electride, count as an atom's unless the density has a maximum there.", "The remaining notes are on the crystal's structure and ground state.", "r²SCAN can give a metal moments that are too large, or that the real one lacks, and can choose the wrong order.", "r²SCAN puts the magnetic metals Cr, Fe and Co too low in energy beside many of their compounds, so this crystal's energy above the hull may be too high."], "values": {"mean_charges_e": {"La": 1.44, "Co": -0.04, "Ag": -1.23, "N": -1.6}, "mean_basin_volumes_Å3": {"La": 22.4, "Co": 17.6, "Ag": 28.4, "N": 12.7}}, "structure": {"cell": {"a": 5.299, "c": 3.681}, "sites": [["La", "2e", 0, 0.5, 0.5], ["Co", "1a", 0, 0, 0], ["Ag", "1c", 0.5, 0.5, 0], ["N", "1b", 0, 0, 0.5]], "relaxed_in": "r²SCAN", "starting_structure": "a calculated one from the Alexandria database"}, "ground_state": {"method": "r²SCAN", "program": "our DFT code", "energy_above_hull_meV_per_atom": 93, "magnetic_order": "antiferromagnetic"}, "run_times": {"this_property": ["Our DFT code, r²SCAN single point with Bader charges (10 atoms, 420 k-points, spin-polarised): 32 s on 16 vCPUs (AMD EPYC)."]}}